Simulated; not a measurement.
{"formula": "La5Sn2Si2", "space_group": "Cmce", "property": "Mössbauer parameters", "of": {"nucleus": "119Sn"}, "method": {"name": "r²SCAN", "program": "dft", "known_error": "In our tests its isomer shifts missed 27 measured ones by 0.12 mm/s on average, and its splittings were typically a quarter off, and too large for tin(II)."}, "notes": ["The parameters are for atoms at rest. Velocities are for the γ ray of 23.87 keV. The splitting has the sign of eQVzz, for the excited level's tabulated quadrupole moment Q of −132 mb (Stone, IAEA, INDC(NDS)-0833, 2021).", "The hyperfine field rests on the calculated magnetic order, leaves out its orbital and dipolar parts, and isn't given as a value. At Sb in Pd₂MnSb it was 15% too large (Phys. Rev. C 13, OSTI 7362589).", "The isomer shift is against CaSnO₃ or SnO₂, from the density at the nucleus by a straight line that is fitted to the measured shifts of 27 sites. How well it ranks similar crystals hasn't been tested.", "Spin–orbit coupling is left out, which can move the gradients at and beside Sn. In our tests it moved some heavy elements' by next to nothing, and Bi's in Bi₂Se₃ by over half.", "The gradients are those of the magnetic state, whose order, uneven filling of the orbitals or slight distortion can give a site a gradient or an asymmetry that the structure's symmetry forbids.", "The remaining notes are on the crystal's structure and ground state.", "r²SCAN can give a metal moments that are too large, or that the real one lacks, and can choose the wrong order."], "caution": "The crystal's structure or ground state is in some doubt; see the notes after the results.", "values": {"sites": {"Sn": {"isomer_shift_mm_per_s": 1.98, "quadrupole_splitting_mm_per_s": -0.89, "Vzz_1e21_V_per_m2": 10.5, "asymmetry": 0.31, "Vzz_axis": "at 28° to its shortest bond (to La)", "contact_hyperfine_field_T": null}}}, "structure": {"cell": {"a": 16.092, "b": 8.312, "c": 8.344}, "sites": [["La", "4a", 0, 0, 0], ["La", "16g", 0.1325, 0.1777, 0.3249], ["Sn", "8d", 0.2082, 0, 0], ["Si", "8f", 0, 0.1077, 0.6081]], "relaxed_in": "r²SCAN", "starting_structure": "a calculated one from the Alexandria database"}, "ground_state": {"method": "r²SCAN", "program": "dft", "energy_above_hull_meV_per_atom": 37, "magnetic_order": "ferromagnetic", "kind_of_order_is_decided_in_this_method": false}, "notes_on_the_results": {"notes": ["At Sn the calculation gives a contact hyperfine field of −0.6 T, counted as positive along the crystal's net spin moment.", "By Löwdin's projections, Sn's valence shell holds 1.40 s and 3.14 p electrons, of which the p orbital along the axis of Vzz holds 0.98 electrons, and the two across it 1.08 each on average. These counts move charge from anions to cations, so they compare only between sites with like neighbours, and to about 0.03 electron. In our tests an imbalance of under 0.2 electron followed the gradient poorly. In a few test crystals an s electron was worth about +3.6 mm/s of shift, and a p electron −0.4.", "The remaining notes are on the crystal's structure and ground state.", "The magnetic order is undecided, since the lowest states are too close to rank with confidence."]}, "run_times": {"this_property": ["r²SCAN single point with electric field gradients, 2 runs (18 atoms, spin-polarised): 75 s (180 k-points) and 84 s (320 k-points) on 16 vCPUs.", "r²SCAN single point (18 atoms, 180 k-points, spin-polarised): 79 s on 16 vCPUs (Intel Xeon).", "Together these used 63 vCPU-minutes."]}}